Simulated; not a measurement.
{"molecule": "YMe3", "what": "How trimethylyttrium ionises, takes up an electron and breaks into ions, in the gas", "formula": "C3H9Y", "ligands": {"Me": "methyl"}, "about": "Each species is calculated as one molecule in vacuum, in its lowest form found. Molecules are chosen to fill series, and some have never been made.", "series": ["The ions of MMe3, in the gas", "The ions of YX3, in the gas", "The ions of YMeₙ, in the gas", "The ions of YMe₃₋ₙClₙ, in the gas", "The ions of YMe₃₋ₙ(OH)ₙ, in the gas", "Ions by the loss of Me from MMe3, in the gas", "Ions by the loss of X from YX3, in the gas", "Ions by the loss of Me from YMeₙ, in the gas"], "method": {"program": "PySCF 2.15.1, with density fitting. Our own code converges most of its orbitals, by direct minimisation, moves the atoms, and does some of its sums in a faster order.", "structures": "Relaxed in ωB97X-D3(BJ) and def2-TZVP (def2-SVP on C and H past 12 atoms), with core potentials beyond Kr, and with diffuse s and p functions for an anion. Differences of its forces gave the harmonic vibrations. Hirshfeld's charges and spins rest on spherical, spin-restricted Hartree–Fock atoms in their ground configurations, with fractional fillings.", "search": "A neutral's shapes, conformers and spins were searched with the learned potential OrbMol-v2, and then with DFT. Each ion was relaxed in its likely spins, first in def2-SVP, from the neutral's structure, from forms that the potential proposed and, with up to 8 atoms, from stretched and bent ones. It's the lowest form that any start reached, even if its bonds changed. Other isomers weren't searched for, and may lie lower.", "energies": "Differences of single points on those structures, with all electrons and scalar relativity (X2C), in x2c-TZVPPall with diffuse s, p and d functions (on H, x2c-TZVPall with a diffuse s). Each electronic state is the lowest found in ωB97X-D3(BJ), and the other methods start from it. Open shells are unrestricted, and so is a singlet where that was found to lower it. The main method is ωB97M-V, whose VV10 term is added after convergence, and B2GP-PLYP is a double hybrid. Each species has the spin that is lowest in ωB97M-V, unless all three other functionals put another lower. PBE0, and r²SCAN more so, tend to spread a hole or an extra electron too widely, which makes such ions too stable. An anion counts only if it holds its electron, in ωB97M-V and at its own structure, since the energy of one that doesn't depends on the basis.", "CCSD(T)": "On BHandHLYP's determinant of the same state, in x2c-QZVPPall with diffuse s to f functions (on H, x2c-TZVPPall with diffuse s and p). The empty orbitals are cut to the natural ones with fillings over about 10⁻⁴, and MP2 adds the rest. The valence is correlated, with the outer core of groups 1 to 12 and the filled d shell of groups 13 and 14. It isn't extrapolated to a complete basis.", "shared_terms": "Every method's value includes the same spin–orbit shift, from two-component X2C with Boettger's screening, in a split-valence basis, with 30% exact and 70% non-collinear Slater exchange, whose spin part is scaled where a transition metal's spin would otherwise change. In tests that scaling itself lowered a state by up to 0.14 eV (2% of an ionisation energy), and which states had it isn't recorded. The shift can also miss much of a degenerate level's lowering, which matters most in small radicals of heavy metals. Adiabatic values and thresholds are for 0 K, with the same unscaled zero-point energies. Vertical ones have none. An affinity is positive where the anion lies below the neutral.", "neutrals_whose_search_was_refined_in_PBE0-D3(BJ)_in_dft": ["YMe3", "YMe2", "CH3"]}, "checks_against_measurements": ["On 24 measured vertical ionisation energies of transition metals' compounds (d⁰ and d¹⁰ halides and oxides, metallocenes and two carbonyls), ωB97M-V is off by a mean of 0.22 eV (2.3%), which passes the limit of 5% that was set beforehand, as do its trends. It had no case like this one, so this counts as unchecked.", "On 23 measured adiabatic ionisation energies of transition metals' compounds (small oxides, carbonyls, Cp compounds and three monofluorides), ωB97M-V is off by a mean of 0.22 eV (2.9%), which passes the limit of 5% that was set beforehand, as do its trends. It had no case like this one, so this counts as unchecked.", "On 36 measured adiabatic electron affinities of transition metals' compounds (mostly oxides and carbonyls, with only two halides), ωB97M-V is off by a mean of 0.20 eV (9.8%), which passes the limit of 12% that was set beforehand, as do its trends. It had no case like this one, so this counts as unchecked.", "On 14 measured vertical detachment energies (two thirds of them of metal halides' closed-shell anions), ωB97M-V is off by a mean of 0.13 eV (2.7%), but that is too few to judge. It gave no value for 1 more. Its mean signed error is -2.0%, and its largest is 0.22 eV. Its differences between related molecules are 17% off, and 5 of the 5 that are clearly not zero have the right sign. The other methods' mean errors are PBE0-D3(BJ) 11.1% on 14, r²SCAN-D4 15.0% on 14, B2GP-PLYP-D3(BJ) 5.4% on 14, CCSD(T) 1.2% on 14.", "On 16 measured thresholds of dissociative ionisation (of halomethanes, three hydrides and three carbonyls), ωB97M-V is off by a mean of 0.25 eV (2.1%), which passes the limit of 3% that was set beforehand, as do its trends. It had no case like this one, so this counts as unchecked.", "Vertical affinities and the other thresholds have no check of their own."], "check_of_the_search": "120 of these molecules, of up to 25 atoms, were drawn at random and calculated again from other starts, with twice the search. Of 63 main-group ones, 59 kept their ionisation energies and adiabatic affinity within 0.05 eV (about 0.5% of an ionisation energy), and in 1 a value changed by over 0.2 eV or only one search found the ion. Of 57 with a transition metal, 54 kept their ionisation energies and adiabatic affinity within 0.05 eV (about 0.5% of an ionisation energy), and in none a value changed by over 0.2 eV or only one search found the ion.", "check_in_a_second_code": "Psi4 1.11 repeated ωB97M-V's single points for 56 small molecules drawn at random, from its own first guess and with no search for the electronic state. Of 99 adiabatic ionisation energies and affinities, 88 agree within 0.02 eV (about 0.2% of an ionisation energy, or 1% of an affinity), and 9 differ by over 0.1 eV. In 8 of those Psi4's total energies are the higher, as they would be if it stopped in a higher state. The median difference is 0.3 meV. ", "ionisation": {"vertical_ionisation_energy": {"eV": {"ωB97M-V": 8.58, "PBE0-D3(BJ)": 8.18, "r²SCAN-D4": 7.94, "B2GP-PLYP-D3(BJ)": 8.38, "CCSD(T)": 8.57}, "agreement": "They agree on its sign, and span 0.64 eV (7% of ωB97M-V's).", "of_which_eV": {"spin–orbit": -0.02}}, "adiabatic_ionisation_energy": {"eV": {"ωB97M-V": 7.84, "PBE0-D3(BJ)": 7.67, "r²SCAN-D4": 7.53, "B2GP-PLYP-D3(BJ)": 7.72, "CCSD(T)": 7.83}, "agreement": "They agree on its sign, and span 0.31 eV (4% of ωB97M-V's).", "of_which_eV": {"zero-point": -0.01, "spin–orbit": 0.0}}, "the_ion's_relaxation_from_the_neutral's_structure_in_ωB97M-V_eV": -0.75, "the_orbital_that_is_emptied_in_ωB97M-V": {"percent_on": {"C 2p": 76, "Y 4d": 10, "C 2s": 6, "beyond the free atoms' filled and partly filled shells": 4}, "rms_radius_Å": 2.1, "without_that_electron_it_is_a": "doublet"}}, "attachment": {"vertical_electron_affinity": {"eV": {"ωB97M-V": 0.52, "PBE0-D3(BJ)": 0.69, "r²SCAN-D4": 0.71, "B2GP-PLYP-D3(BJ)": 0.64, "CCSD(T)": 0.7}, "agreement": "They agree on its sign, and span 0.19 eV (37% of ωB97M-V's).", "of_which_eV": {"spin–orbit": 0.0}}, "adiabatic_electron_affinity": {"eV": {"ωB97M-V": 0.64, "PBE0-D3(BJ)": 0.79, "r²SCAN-D4": 0.82, "B2GP-PLYP-D3(BJ)": 0.79, "CCSD(T)": 0.86}, "agreement": "They agree on its sign, and span 0.22 eV (34% of ωB97M-V's).", "of_which_eV": {"zero-point": 0.03, "spin–orbit": 0.0}}, "anion's_vertical_detachment_energy": {"eV": {"ωB97M-V": 0.73, "PBE0-D3(BJ)": 0.86, "r²SCAN-D4": 0.86, "B2GP-PLYP-D3(BJ)": 0.84, "CCSD(T)": 0.93}, "agreement": "They agree on its sign, and span 0.20 eV (27% of ωB97M-V's).", "of_which_eV": {"spin–orbit": 0.0}}, "the_ion's_relaxation_from_the_neutral's_structure_in_ωB97M-V_eV": -0.1, "the_extra_electron's_orbital_in_the_relaxed_anion_in_ωB97M-V": {"percent_on": {"Y 5s": 38, "Y 4d": 21, "C 2p": 5, "beyond the free atoms' filled and partly filled shells": 33}, "rms_radius_Å": 2.8, "without_that_electron_it_is_a": "singlet"}}, "breaking": {"a_threshold_is": "The least energy that an electron has to bring, for two parts at rest in their lowest forms. An ion can appear later than that, since no barrier or rate of breaking is calculated, and attachment happens only at the molecule's resonances, which aren't calculated either. A negative threshold means that the step gives out energy. To break a bond into neutrals or an ion pair, an electron usually has to excite the molecule first, which can take several eV more than the energy given. Only the breaks that are listed were calculated, and another, such as one within a ligand or the loss of H2 or HX, may need less.", "breaks": [{"parts": [{"species": "YMe2", "name": "dimethylyttrium", "spins": {"YMe2": "doublet", "YMe2⁺": "singlet", "YMe2⁻": "singlet"}, "in_ωB97M-V_eV": {"adiabatic ionisation energy": 5.68, "adiabatic electron affinity": 0.9}}, {"species": "CH3", "name": "methyl radical", "spins": {"CH3": "doublet", "CH3⁺": "singlet", "CH3⁻": "singlet"}, "in_ωB97M-V_eV": {"adiabatic ionisation energy": 9.74, "adiabatic electron affinity": 0.05}}], "thresholds": [{"bond dissociation energy at 0 K": "YMe3 → YMe2 + CH3", "eV": {"ωB97M-V": 2.88, "PBE0-D3(BJ)": 2.69, "r²SCAN-D4": 2.57, "B2GP-PLYP-D3(BJ)": 2.7, "CCSD(T)": 2.82}, "agreement": "They agree on its sign, and span 0.31 eV (11% of ωB97M-V's).", "of_which_eV": {"zero-point": -0.08, "spin–orbit": 0.0}}, {"dissociative ionisation": "e⁻ + YMe3 → YMe2⁺ + CH3 + 2 e⁻", "eV": {"ωB97M-V": 8.56, "PBE0-D3(BJ)": 8.42, "r²SCAN-D4": 8.28, "B2GP-PLYP-D3(BJ)": 8.46, "CCSD(T)": 8.6}, "agreement": "They agree on its sign, and span 0.32 eV (4% of ωB97M-V's).", "of_which_eV": {"zero-point": -0.05, "spin–orbit": 0.0}, "dissociation_energy_of_YMe3⁺_into_these_in_ωB97M-V_eV": 0.73}, {"dissociative ionisation": "e⁻ + YMe3 → YMe2 + CH3⁺ + 2 e⁻", "eV": {"ωB97M-V": 12.62, "PBE0-D3(BJ)": 12.68, "r²SCAN-D4": 12.72, "B2GP-PLYP-D3(BJ)": 12.48, "CCSD(T)": 12.63}, "agreement": "They agree on its sign, and span 0.24 eV (2% of ωB97M-V's).", "of_which_eV": {"zero-point": -0.04, "spin–orbit": 0.0}, "dissociation_energy_of_YMe3⁺_into_these_in_ωB97M-V_eV": 4.78}, {"dissociative attachment": "e⁻ + YMe3 → YMe2⁻ + CH3", "eV": {"ωB97M-V": 1.98, "PBE0-D3(BJ)": 1.88, "r²SCAN-D4": 1.85, "B2GP-PLYP-D3(BJ)": 1.8, "CCSD(T)": 1.69}, "agreement": "They agree on its sign, and span 0.29 eV (15% of ωB97M-V's).", "of_which_eV": {"zero-point": -0.12, "spin–orbit": 0.0}, "dissociation_energy_of_YMe3⁻_into_these_in_ωB97M-V_eV": 2.62}, {"dissociative attachment": "e⁻ + YMe3 → YMe2 + CH3⁻", "eV": {"ωB97M-V": 2.83, "PBE0-D3(BJ)": 2.76, "r²SCAN-D4": 2.7, "B2GP-PLYP-D3(BJ)": 2.75, "CCSD(T)": 2.76}, "agreement": "They agree on its sign, and span 0.13 eV (5% of ωB97M-V's).", "of_which_eV": {"zero-point": -0.11, "spin–orbit": 0.0}, "dissociation_energy_of_YMe3⁻_into_these_in_ωB97M-V_eV": 3.47}, {"ion pair": "e⁻ + YMe3 → YMe2⁺ + CH3⁻ + e⁻", "eV": {"ωB97M-V": 8.51, "PBE0-D3(BJ)": 8.49, "r²SCAN-D4": 8.41, "B2GP-PLYP-D3(BJ)": 8.5, "CCSD(T)": 8.55}, "agreement": "They agree on its sign, and span 0.14 eV (2% of ωB97M-V's).", "of_which_eV": {"zero-point": -0.08, "spin–orbit": 0.0}}]}], "notes": ["In ωB97M-V the lowest dissociative ionisation here is e⁻ + YMe3 → YMe2⁺ + CH3 + 2 e⁻, at 8.56 eV. It's the lowest in the other methods too.", "In ωB97M-V the lowest dissociative attachment here is e⁻ + YMe3 → YMe2⁻ + CH3, at 1.98 eV. It's the lowest in the other methods too."]}, "structures": [{"species": "YMe3", "spin": "singlet", "in_ωB97X-D3(BJ)": {"parts": [{"part": "Y", "count": 1, "Hirshfeld_charge_e": 0.94}, {"part": "Me", "count": 3, "distances_Å": {"Y–C": 2.348}, "Hirshfeld_charge_e": -0.31}], "angles_degrees": {"C–Y–C": [114, 115]}, "zero_point_energy_eV": 2.702, "atoms_Å": "Y 0.000 0.000 0.000; C 1.396 -1.828 -0.473; H 2.122 -1.593 -1.276; H 1.991 -2.127 0.412; H 0.866 -2.745 -0.803; C -0.102 0.586 2.272; H 0.136 1.656 2.428; H 0.626 0.010 2.878; H -1.089 0.423 2.749; C 0.251 1.820 -1.462; H 1.103 1.675 -2.155; H -0.629 2.028 -2.103; H 0.452 2.761 -0.911"}}, {"species": "YMe3⁺", "spin": "doublet", "⟨S²⟩_in_ωB97M-V": 0.75, "starts_relaxed": {"by the learned potential": 16, "by DFT": 3}, "in_ωB97X-D3(BJ)": {"parts": [{"part": "Y", "count": 1, "Hirshfeld_charge_e": 1.08, "Hirshfeld_spin": 0.14}, {"part": "Me", "count": 2, "distances_Å": {"Y–C": 2.252}, "Hirshfeld_charge_e": -0.18, "Hirshfeld_spin": 0.0}, {"part": "Me", "count": 1, "distances_Å": {"Y–C": 2.654}, "Hirshfeld_charge_e": 0.29, "Hirshfeld_spin": 0.85}], "angles_degrees": {"C–Y–C": [99, 103]}, "zero_point_energy_eV": 2.695, "atoms_Å": "Y 0.000 0.000 0.000; C -0.135 -2.191 -0.504; H 0.357 -2.381 -1.478; H 0.310 -2.891 0.227; H -1.194 -2.482 -0.641; C -1.699 0.040 2.038; H -1.274 0.533 2.920; H -1.716 -1.059 1.998; H -2.382 0.606 1.389; C -1.316 0.969 -1.550; H -0.816 0.945 -2.538; H -2.249 0.384 -1.669; H -1.603 2.019 -1.358"}}, {"species": "YMe3⁻", "spin": "doublet", "⟨S²⟩_in_ωB97M-V": 0.75, "starts_relaxed": {"by the learned potential": 16, "by DFT": 2}, "in_ωB97X-D3(BJ)": {"parts": [{"part": "Y", "count": 1, "Hirshfeld_charge_e": 0.22, "Hirshfeld_spin": 0.9}, {"part": "Me", "count": 3, "distances_Å": {"Y–C": 2.394}, "Hirshfeld_charge_e": -0.41, "Hirshfeld_spin": 0.03}], "angles_degrees": {"C–Y–C": [106]}, "zero_point_energy_eV": 2.675, "atoms_Å": "Y 0.000 0.000 0.000; C 1.701 -1.616 -0.478; H 1.716 -1.919 -1.545; H 2.712 -1.220 -0.247; H 1.583 -2.547 0.114; C 0.279 0.607 2.299; H 1.285 1.036 2.486; H 0.170 -0.258 2.986; H -0.457 1.369 2.631; C 0.551 1.949 -1.275; H 1.569 2.317 -1.029; H 0.537 1.762 -2.369; H -0.144 2.793 -1.089"}}], "run_times": ["ωB97X-D3(BJ) relaxations of a neutral species, with its vibrations, and its single points in four functionals and with spin–orbit coupling, and its ions at that structure, its Hartree–Fock orbitals and its dipole in small fields, in PySCF, 3 runs (4 to 13 atoms): 35 to 802 s each on 4 vCPUs (AMD EPYC).", "CCSD(T) in a quadruple-zeta basis, in PySCF, 9 runs (9 to 13 atoms): 57 to 1,362 s each on 8 vCPUs (AMD EPYC, Intel Xeon).", "search over the ions' shapes, conformers and spins, with the learned potential OrbMol-v2, 3 runs (4 to 13 atoms): 24 to 29 s each on 4 vCPUs (AMD EPYC).", "ωB97X-D3(BJ) relaxations of a cation, with its vibrations, and its single points in four functionals and with spin–orbit coupling, in PySCF, 3 runs (4 to 13 atoms): 17 to 568 s each on 4 vCPUs (AMD EPYC).", "ωB97X-D3(BJ) relaxations of an anion, with its vibrations, and its single points in four functionals and with spin–orbit coupling, in PySCF, 3 runs (4 to 13 atoms): 29 to 561 s each on 4 vCPUs (AMD EPYC).", "CCSD(T) in a quadruple-zeta basis, in PySCF, 3 runs (4 atoms): 9 to 14 s each on 4 vCPUs (AMD EPYC)."]}